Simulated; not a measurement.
{"formula": "Mg2MnO4", "space_group": "Cmmm", "property": "electronic permittivity and Born charges", "method": {"name": "HSE06 perturbation theory, with the ions held, on the structure from r²SCAN+U (U = 1.7 eV on Mn), in its magnetic order", "program": "dft", "known_error": "In our tests of HSE06 on 15 magnetic insulators, beside four in which it gave no value or didn't finish, the electronic permittivity was typically 6% from the measured one, and no crystal's mean error was much over 10%, except in two compounds of Eu, whose values were 20 and 51% too high."}, "notes": ["The indices and the reflectance, at normal incidence, hold well below the gap and above the vibrations, and the polarisability is by Clausius and Mossotti's relation. A single permittivity is a mean over directions, and the single index and the reflectance follow from the mean electronic permittivity. The principal indices are listed lowest first, and the birefringence is their spread.", "Tensors have x along a and y in the plane of a and b, and a Born tensor is that of the atom at its site's listed position, with a row for each direction of the field. An element's sites are numbered in the structure's order.", "The structure's stability wasn't tested in HSE06.", "The remaining notes are on the crystal's structure and ground state.", "In our tests on oxides, the gap in r²SCAN with a U missed measured ones by 0.5 eV on average, and was about as often too wide as too narrow.", "r²SCAN+U can choose the wrong magnetic order, or give one to a crystal that really has none."], "structure": {"cell": {"a": 5.943, "b": 8.339, "c": 2.906}, "sites": [["Mg", "4e", 0.25, 0.25, 0], ["Mn", "2c", 0.5, 0, 0.5], ["O", "4g", 0.289, 0, 0], ["O", "4j", 0, 0.2723, 0.5]], "relaxed_in": "r²SCAN+U (U = 1.7 eV on Mn)", "starting_structure": "a calculated one from the Alexandria database"}, "values": {"electronic_permittivity": 3.97, "refractive_index": 1.99, "principal_refractive_indices": [1.752, 1.92, 2.269], "birefringence": 0.517, "reflectance_below_the_gap": 0.11, "electronic_polarisability_Å3_per_formula_unit": 8.55, "electronic_permittivity_tensor": [[3.07, 0, 0], [0, 3.69, 0], [0, 0, 5.15]], "born_charges_e": [{"site": "Mg", "mean": 1.98, "tensor": [[2.04, -0.83, 0], [-1.17, 1.96, 0], [0, 0, 1.94]]}, {"site": "Mn", "mean": 3.62, "tensor": [[1.62, 0, 0], [0, 3.15, 0], [0, 0, 6.09]]}, {"site": "O1", "mean": -1.97, "tensor": [[-1.36, 0, 0], [0, -1.21, 0], [0, 0, -3.34]]}, {"site": "O2", "mean": -1.81, "tensor": [[-1.48, 0, 0], [0, -2.32, 0], [0, 0, -1.64]]}]}, "ground_state": {"method": "r²SCAN+U", "program": "dft", "energy_above_hull_meV_per_atom": 9, "magnetic_order": "antiferromagnetic"}, "notes_on_the_results": {"notes": ["The remaining notes are on the crystal's structure and ground state.", "The crystal lies 9 meV per atom above another structure of this formula, one built by analogy with a form of Mg₂TiO₄, in space group P4_122."]}, "run_times": {"this_property": ["HSE06 single point (14 atoms, 16 k-points, spin-polarised): 12 s on 16 vCPUs (AMD EPYC).", "HSE06 DFPT permittivity and Born charges with their ground state (14 atoms, 16 k-points, further k-points of its own for the field's response, spin-polarised): 92 s on 16 vCPUs (AMD EPYC).", "Together these used 28 vCPU-minutes."]}}